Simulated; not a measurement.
{"formula": "Ba5BiP2", "space_group": "I4/mcm", "property": "electric field gradients and quadrupole couplings", "method": {"name": "r²SCAN+rVV10", "program": "dft", "known_error": "In our tests on 74 crystals, none a known magnet or with a U, 83 quadrupole couplings lay typically 10% from the measured ones, but small ones can be far off, and in four salts with nearly degenerate d orbitals Fe's Mössbauer splittings were mostly 1.6 to 3 times too large."}, "notes": ["The gradients are for atoms at rest. Vzz is the tensor's principal value of largest size. A coupling is the size of eQVzz/h, for the isotope's tabulated quadrupole moment Q (Stone, IAEA, INDC(NDS)-0833, 2021, and for Bi arXiv:2503.19488). A site's number counts its element's sites in the structure's order. The gradients are calculated with harder PAW data than usual, which can change the gradients at elements other than Bi by about a tenth.", "Spin–orbit coupling is left out, which can move the gradients at and beside Bi. In our tests it moved some heavy elements' by next to nothing, and Bi's in Bi₂Se₃ by over half.", "The gradients are those of the magnetic state, whose order, uneven filling of the orbitals or slight distortion can give a site a gradient or an asymmetry that the structure's symmetry forbids. Where it makes a site's atoms differ, the largest is given. An NQR line leaves out the hyperfine field of that order, which would split it."], "caution": "Some of these results are doubtful; see the notes after them.", "values": {"sites": {"Ba1": {"Vzz_1e21_V_per_m2": 10.4, "asymmetry": 0.0, "isotope": "137Ba", "quadrupole_coupling_size_MHz": 59.4, "highest_NQR_line_MHz": 29.7}, "Ba2": {"Vzz_1e21_V_per_m2": -2.37, "asymmetry": 0.19, "isotope": "137Ba", "quadrupole_coupling_size_MHz": 13.6, "highest_NQR_line_MHz": 6.82}, "Bi": {"Vzz_1e21_V_per_m2": -2.02, "asymmetry": 0.0, "Vzz_axis": "along c (towards a neighbouring Ba)", "isotope": "209Bi", "quadrupole_coupling_size_MHz": 20.6, "highest_NQR_line_MHz": 3.43}, "P": {"Vzz_1e21_V_per_m2": -1.02, "asymmetry": 0.94}}}, "structure": {"cell": {"a": 8.902, "c": 15.401}, "sites": [["Ba", "4c", 0, 0, 0], ["Ba", "16l", 0.1506, 0.6506, 0.1313], ["Bi", "4a", 0, 0, 0.25], ["P", "8h", 0.3428, 0.8428, 0]], "relaxed_in": "r²SCAN+rVV10", "starting_structure": "a guess, made by putting other elements into another crystal's structure, and relaxing or resizing it with learned potentials"}, "ground_state": {"method": "r²SCAN+rVV10", "program": "dft", "energy_above_hull_meV_per_atom": 0, "magnetic_order": "ferromagnetic", "kind_of_order_is_decided_in_this_method": false}, "notes_on_the_results": {"notes": ["By Löwdin's projections, Bi's p orbital along the axis of Vzz holds 1.31 electrons, and the two across it 1.33 each on average. These counts move charge from anions to cations, so they compare only between sites with like neighbours, and to about 0.03 electron. In our tests an imbalance of under 0.2 electron followed the gradient poorly.", "At Ba1, Ba2 and P, a coarser mesh of k-points may change the gradient by up to a quarter, or by 0.04 × 10²¹ V/m² where it is small.", "Where the asymmetry is near 1, Vzz's sign and axis say little.", "The remaining notes are on the crystal's structure and ground state.", "The magnetic order is undecided, since a rougher run with opposed spins, which are slight within the atomic spheres, ended near or below parallel spins and wasn't followed up. DFT often gives a metal weak moments that the real one lacks, so this one's may not be real.", "The ground state's bands, in r²SCAN+rVV10, touch or overlap only slightly, and that functional can close a real gap."]}, "run_times": {"this_property": ["r²SCAN+rVV10 single point with electric field gradients, 2 runs (16 atoms, spin-polarised, 800 eV cutoff): 97 s (144 k-points) and 2.2 min (7×7×7 k-mesh) on 16 vCPUs (AMD EPYC).", "r²SCAN+rVV10 single point (16 atoms, 144 k-points, spin-polarised): 77 s on 16 vCPUs (Intel Xeon).", "Together these used 82 vCPU-minutes."]}}